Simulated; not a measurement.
{"formula": "V3CoNi2", "space_group": "P4/mmm", "property": "magnetic moments under pressure", "method": {"name": "r²SCAN, from cells of slightly less and more volume with the shape and atoms relaxed, at 0 K", "program": "dft", "known_error": "In our tests of r²SCAN on three strongly magnetic metals, the net moment's fall with pressure was within 12% of the measured one in two of them, but three times too small in YFe₂, and in 29 crystals whose d ln m/d ln V was 1 or more, another meta-GGA found no magnetic order in half, and typically differed by a factor of two in the rest."}, "notes": ["The remaining notes are on the crystal's structure and ground state.", "r²SCAN puts the magnetic metals Cr, Fe and Co too low in energy beside many of their compounds, so one that has been made can seem unstable, most of all where that element is among its competing phases.", "r²SCAN can give a metal moments that are too large, or that the real one lacks, and can choose the wrong order."], "structure": {"cell": {"a": 2.527, "c": 10.897}, "sites": [["V", "1a", 0, 0, 0], ["V", "2g", 0, 0, 0.3388], ["Co", "1d", 0.5, 0.5, 0.5], ["Ni", "2h", 0.5, 0.5, 0.168]], "relaxed_in": "r²SCAN", "starting_structure": "a calculated one from the Alexandria database"}, "values": {"log_moment_slope_with_log_volume": 7.66, "hydrostatic_bulk_modulus_GPa": 206}, "ground_state": {"method": "r²SCAN", "program": "dft", "energy_above_hull_meV_per_atom": 59, "magnetic_order": "antiferromagnetic"}, "notes_on_the_results": {"notes": ["With 2% less and more volume (steps of 0.02 in ln V), and the shape and atoms relaxed, in the same magnetic order, the pressure changes by +4.28 and −3.95 GPa, which is a bulk modulus of 206 GPa. Each 1% of volume changes a by 0.37% and c by 0.27%.", "The integral of the spin density's size, which is 0.20 μB per atom, changes by −17.30% when squeezed and by +13.34% when stretched, so d ln m/d ln V is 7.66."]}, "run_times": {"this_property": ["r²SCAN relaxation in a fixed cell, 5 runs (12 atoms, 675 k-points, spin-polarised): from 14 s (1 step) to 47 s (3 steps) on 16 vCPUs, summing to 2.6 min."]}}